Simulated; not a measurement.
{"formula": "CuSe2O5", "space_group": "C2/c", "property": "dielectric response", "method": {"name": "r²SCAN+rVV10 finite displacements for the vibrations and the Born charges, by forces and Berry phases, and HSE06 perturbation theory for the electronic permittivity, at 0 K, in its magnetic order", "program": "dft", "known_error": "In our tests of this method on magnetic insulators in which HSE06 gave a value, most of them with a U, the electronic permittivity was typically 5% from the measured one (12 crystals, whose mean errors reached 10%), and the static one typically 7% (15, many measured at room temperature, whose mean errors reached 21%), but no tested crystal was made of layers or chains."}, "notes": ["Perturbation theory here doesn't take r²SCAN with spin, so the electronic permittivity is HSE06's, on the same structure.", "The indices and the reflectance, at normal incidence, hold well below the gap and above the vibrations, and the polarisability is by Clausius and Mossotti's relation. A single permittivity is a mean over directions, and the single index and the reflectance follow from the mean electronic permittivity. The principal indices are listed lowest first, and the birefringence is their spread.", "Tensors have x along a and y in the plane of a and b, and a Born tensor is that of the atom at its site's listed position, with a row for each direction of the field. An element's sites are numbered in the structure's order.", "The listed frequencies are harmonic, at Γ and transverse, with each degenerate set given once. Stability away from Γ wasn't calculated.", "The remaining notes are on the crystal's structure and ground state.", "Without a U, the gap in r²SCAN+rVV10 of a compound with moments on an open d shell can be several times too narrow.", "r²SCAN+rVV10 can choose the wrong magnetic order, or give one to a crystal that really has none."], "values": {"static_permittivity": 7.59, "electronic_permittivity": 3.63, "ionic_permittivity": 3.96, "refractive_index": 1.91, "principal_refractive_indices": [1.832, 1.918, 1.967], "birefringence": 0.135, "reflectance_below_the_gap": 0.097, "electronic_polarisability_Å3_per_formula_unit": 12.1, "static_permittivity_tensor": [[7.89, 0, 0.43], [0, 6.08, 0], [0.43, 0, 8.81]], "electronic_permittivity_tensor": [[3.68, 0, 0.01], [0, 3.36, 0], [0.01, 0, 3.87]], "born_charges_e": [{"site": "Cu", "mean": 1.95, "tensor": [[1.65, -0.49, -0.14], [-0.11, 2.46, 0.12], [-0.07, 0.87, 1.76]]}, {"site": "Se", "mean": 2.99, "tensor": [[3.05, -1.16, -0.11], [-0.63, 1.98, -0.14], [-0.28, -0.56, 3.93]]}, {"site": "O1", "mean": -1.82, "tensor": [[-2.79, 0, -0.75], [0, -1.31, 0], [-0.71, 0, -1.36]]}, {"site": "O2", "mean": -1.49, "tensor": [[-0.91, 0.52, 0.51], [-0.12, -1.34, -0.46], [-0.07, -1.04, -2.21]]}, {"site": "O3", "mean": -1.57, "tensor": [[-1.57, -0.16, 0.04], [-0.42, -1.21, 0.09], [0.74, 1.18, -1.92]]}], "infrared_active_frequencies_cm-1": [61, 90, 118, 124, 133, 159, 190, 214, 260, 276, 316, 329, 342, 353, 405, 418, 428, 455, 497, 507, 745, 796, 846, 849], "permittivity_that_each_adds": [0.21, 0.0, 0.33, 0.49, 0.0, 0.52, 0.15, 0.19, 0.19, 0.01, 0.19, 0.12, 0.06, 0.27, 0.04, 0.0, 0.0, 0.08, 0.42, 0.07, 0.51, 0.0, 0.02, 0.08], "other_optical_frequencies_cm-1": [80, 96, 126, 154, 164, 173, 184, 255, 296, 302, 334, 372, 393, 417, 432, 508, 510, 734, 805, 849, 856], "highest_polar_longitudinal_frequency_cm-1": 892}, "structure": {"cell": {"a": 12.251, "b": 4.916, "c": 7.763, "beta": 112.13}, "sites": [["Cu", "4a", 0, 0, 0], ["Se", "8f", 0.1417, 0.4395, 0.3323], ["O", "4e", 0, 0.6198, 0.25], ["O", "8f", 0.1261, 0.2307, 0.1549], ["O", "8f", 0.1268, 0.2298, 0.4937]], "relaxed_in": "r²SCAN+rVV10", "starting_structure": "a measured one from the Crystallography Open Database"}, "ground_state": {"method": "r²SCAN+rVV10", "program": "dft", "energy_above_hull_meV_per_atom": 0, "magnetic_order": "antiferromagnetic"}, "notes_on_the_results": {"notes": ["Of the 3.96 that the ions add to the mean permittivity, 0.52 comes from the vibration at 159 cm⁻¹ (kinetic energy 50% O and 48% Cu), 0.51 from that at 745 cm⁻¹ (83% O and 17% Se) and 0.49 from that at 124 cm⁻¹ (67% Se, 20% Cu and 13% O). The lowest vibration that adds 0.1 or more is at 61 cm⁻¹ (53% Cu, 36% O and 10% Se), and adds 0.21. The polar vibrations' mean frequency, weighted by what each adds and taken over inverse squares, is 160 cm⁻¹.", "The lowest optical vibration's kinetic energy is 53% Cu, 36% O and 10% Se, and the highest one's 85% O and 15% Se.", "The structure's symmetry forbids piezoelectricity.", "For comparison, the crystal was relaxed again and calculated wholly in PBEsol, with a U of 7 eV on Cu, without dispersion forces. Its volume there is 2.6% larger. That gives a mean electronic permittivity of 4.52 and a static one of 9.02, with the lowest vibration at 41 cm⁻¹. That relaxation, and any run in PBEsol with phonons or Berry phases, count in this record's times, but not in its values."]}, "run_times": {"this_property": ["r²SCAN+rVV10 finite-difference Γ-point phonons with their ground state (32 atoms, 36 k-points, spin-polarised): 2.1 h on 16 vCPUs (AMD EPYC).", "r²SCAN+rVV10 single point with Berry-phase polarisation, 25 runs (32 atoms, 72 k-points, spin-polarised): 3.4 to 7.1 min each on 16 vCPUs, summing to 2.3 h.", "HSE06 single point (32 atoms, 12 k-points, spin-polarised): 50 s on 16 vCPUs (AMD EPYC).", "HSE06 DFPT permittivity and Born charges with their ground state (32 atoms, 12 k-points, spin-polarised): 18 min on 32 vCPUs (AMD EPYC).", "PBEsol+U single point, 2 runs (32 atoms, 24 k-points, spin-polarised): 19 to 21 s each on 4 vCPUs (AMD EPYC).", "PBEsol+U search for the lowest filling of the orbitals (32 atoms, 9 k-points, spin-polarised, light settings): 14 s on 4 vCPUs (AMD EPYC).", "PBEsol+U relaxation, 2 runs (32 atoms, spin-polarised): 19 s (96 k-points, 2 steps) and 21 s (24 k-points, 10 steps) on 16 vCPUs (AMD EPYC).", "PBEsol+U single point with band energies, 3 runs (32 atoms, 96 k-points, spin-polarised): from 31 s (bands at 8 k-points) to 41 s (bands at 72 k-points) on 16 vCPUs, summing to 1.8 min.", "PBEsol+U DFPT Γ-point phonons, permittivity and Born charges with their ground state (32 atoms, 36 k-points, 144-point k-mesh for the field's response in a reduced basis, spin-polarised): 67 min on 16 vCPUs (AMD EPYC).", "Together these used 98 vCPU-hours."]}}